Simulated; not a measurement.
{"formula": "Ba2SrGa2O6", "space_group": "I4/mmm", "property": "effective masses", "method": {"name": "r²SCAN without spin–orbit coupling or phonons, as the bare bands' conductivity masses, averaged over each edge's carriers at 300 K", "program": "The DFT code and BoltzTraP2 26.3.1", "known_error": "In our tests against HSE06 with spin–orbit coupling, r²SCAN's mean masses were 8% off for the electrons of 12 semiconductors and 13% off for the holes of nine, which were mostly too light."}, "notes": ["A carrier's mass is the harmonic mean over directions.", "The distance to the next band is the least at one k-point, among the states within 0.1 eV of the edge.", "Values are capped at 50 mₑ. A heavier mass is only rough, and the interpolation's noise can make it far too light.", "Coordinates of k are in the reciprocal axes of the conventional cell.", "The remaining notes are on the crystal's structure and ground state.", "The gap in r²SCAN is typically 20 to 30% too narrow, by our tests."], "caution": "Some of these results are doubtful; see the notes after them.", "structure": {"cell": {"a": 3.93, "c": 20.93}, "sites": [["Ba", "4e", 0, 0, 0.1798], ["Sr", "2a", 0, 0, 0], ["Ga", "4e", 0, 0, 0.401], ["O", "4e", 0, 0, 0.3111], ["O", "8g", 0, 0.5, 0.0804]], "relaxed_in": "r²SCAN", "starting_structure": "a calculated one from the Open Quantum Materials Database"}, "values": {"electron_mass_mₑ": 0.4, "electron_masses_by_direction_mₑ": {"in the ab plane": 0.31, "along c": 0.97}, "electron_density_of_states_mass_mₑ": 0.43, "effective_density_of_conduction_states_at_300_K_per_cm3": 7e+18, "conduction_bottom_at": "Γ", "distance_to_the_next_conduction_band_eV": 1.35, "hole_mass_mₑ": 1.3, "hole_masses_by_direction_mₑ": {"in the ab plane": 0.86, "along c": "over 50"}, "hole_density_of_states_mass_mₑ": 2.3, "effective_density_of_valence_states_at_300_K_per_cm3": 8.5e+19, "valence_top_at": "zone-boundary point k = (0.5, 0.5, 0)", "distance_to_the_next_valence_band_eV": 0.08}, "ground_state": {"method": "r²SCAN", "program": "dft", "energy_above_hull_meV_per_atom": 47, "magnetic_order": "none"}, "notes_on_the_results": {"notes": ["Holes, whose edge lies at the zone-boundary point k = (0.5, 0.5, 0): 0.86 mₑ in the ab plane and over 46000 along c, with a harmonic mean of 1.29. Their density-of-states mass, with all bands and valleys, is 2.25 mₑ. At the edge's own wavevector, the next band lies 0.13 eV lower. Among the states within 0.1 eV of the edge, that vertical distance falls to about 0.08 eV.", "HSE06 puts the valence top at zone-boundary point k = (0.5, 0.5, 0.5), so the holes' masses may differ from these."]}, "run_times": {"this_property": ["r²SCAN single point with band energies, 3 runs (11 atoms, 64 k-points): from 6 s (bands at 1 k-point) to 10 s (bands at 54 k-points) on 4 vCPUs (AMD EPYC), summing to 25 s.", "r²SCAN single point with band energies, 4 runs (11 atoms, 64 k-points): from 8 s (bands at 187 k-points) to 14 s (bands at 320 k-points) on 16 vCPUs (AMD EPYC), summing to 45 s.", "BoltzTraP2, band interpolation and Boltzmann transport (11 atoms, 3 bands, 398 irreducible k-points): 16 s on 4 vCPUs (AMD EPYC).", "Together these used 15 vCPU-minutes."]}}